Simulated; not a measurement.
{"property": "capture of carriers at a defect's level", "host": "wurtzite GaN", "formula": "GaN", "space_group": "P6_3mc", "defect": "Fe on a site of Ga next to a vacancy of N", "symbol": "Fe_Ga–v_N", "level": "(+1/0)", "series": ["Capture at the levels of Fe_Ga–v_N in wurtzite GaN", "Capture at the (+1/0) level of Fe_Ga in wurtzite GaN, alone and with a neighbouring defect", "Capture at the (+1/0) level of v_N in wurtzite GaN, alone and with a neighbouring defect"], "method": "Every value is calculated by DFT, and not measured, in our plane-wave PAW DFT code. Each is under its method's name: the screened hybrid HSE06; DD-r²SCAN, which is r²SCAN with a share of 1/ε∞ = 0.184 of unscreened exact exchange; the middle-range hybrid HISS; or plain r²SCAN, whose gap is too narrow. The cell has 156 sites, on r²SCAN's lattice, with one mean-value k-point and smooth cutoffs centred on 480 eV (HSE06 and HISS) and 510 eV (DD-r²SCAN and r²SCAN). Each charge's start came from a search of many sites, shapes and spins in r²SCAN and HSE06, on an earlier build. HSE06 relaxed those starts. To find two states that a downhill path joins, one charge's structure is then given the other charge and relaxed. Each method relaxed both states at those spins, and followed each along the line through the minima, with closed shells kept unpolarised. Lower electronic states were searched for at both minima's structures, and not at the other points. The points take a looser SCF tolerance than the default, which moved a test's energy by under 0.2 meV. Where the carrier leaves its orbital on the defect, the difference of the two curves is extended as a straight line. Levels have Kumagai and Oba's correction (Phys. Rev. B 89, 195205), and count from that method's own band edges. The ions beyond the cell are added, as a second vibration that a point charge displaces, to the relaxation energies, Huang–Rhys factors, light, barriers and cross-sections. Cross-sections follow Alkauskas, Yan and Van de Walle (Phys. Rev. B 90, 075202), on each method's anharmonic curves. All take HSE06's electron–phonon coupling with the bands within 26 meV of the edge, uncorrected for the cell's charge, and a point charge's Sommerfeld factor at HSE06's harmonic mean mass. That analysis is by our own code. There is no spin–orbit coupling, dispersion term, vibrational entropy or narrowing of the gap by vibrations.", "lab_check": {"result": "This kind missed most of the marks that were set before it was compared with measurements. Only its levels passed. The figures are HSE06's, mostly for Si, Ge and GaN, and no gate oxide or silicon nitride was checked.", "levels": "Passed in HSE06 and DD-r²SCAN, and missed in the other two. 55 of 57 were found, and missed by 0.13 eV on average (10% of the gap), and by up to 0.67. DD-r²SCAN's missed by 0.13, HISS's by 0.18 and r²SCAN's by 0.28. Differences within a host missed by 0.14 eV, which is 90% of their mean size, though those over 0.2 eV had the right sign in 93% of pairs. The only three in oxides (Ga₂O₃ and ZnO) were all about 0.4 eV too shallow (34 to 71% of their depth). HSE06's gaps of GaN and AlN are 8% too narrow, and the other hybrids' 5 to 16% too wide. Oxides' gaps may be further off.", "relaxation_energies": "Missed. 20 were too large by 0.17 eV on average (53% of the measured mean), as an offset and not a factor, and the other hybrids' were larger still. In GaN about 0.07 eV of that comes from how the measured ones are defined. Changes within a host were good to 28%, and those over 0.1 eV had the right sign in 96% of pairs. Ten phonon energies were 37% too low, largely as they leave out the ions beyond the cell.", "light": "Missed. All 16 energies were too low, by 0.45 eV on average (17%; DD-r²SCAN's missed by 12% and HISS's by 11%) and by up to 1.3 in ZnO, though changes over 0.2 eV within a host all had the right sign. Ten widths in GaN were within 11% on average, but their order was unreliable.", "cross_sections": "Missed badly. 30 of 44 got a value. The 16 that release under three times their relaxation energy were off by a median factor of 10, and by up to 10⁵. The other 14 were off by a median factor of about 6,000, and by up to 10¹⁰ or more, nearly all too low, as were all 7 at attractive centres.", "barriers": "Missed. The cross-sections' own had a value for only 11, which missed by 0.02 eV on average, or as much as their size. Of the 16 classical barriers on the curves, 8 were under 0.1 eV, and the rest were 0.12 to 2.3 eV. So a high barrier or a small cross-section here doesn't show that the real capture is slow."}, "known_error": "A random sample, of 69 levels of 25 defects, was repeated in HSE06 in a cell about twice as large, at one k-point. In gaps over 2 eV the levels moved by 0.3% of the gap on average, the relaxation energies by 1.5% of their mean and the barriers by 5% of theirs. In narrower gaps those were 1.3%, 7% and 27%, the last mostly in a few cases. Cross-sections typically moved under twofold, but at worst by over 10⁵ (in Ge). By the later, fuller set of those repeats, about one in nine distances between the minima, and one in seven Huang–Rhys factors, moved by 10% or more. Searching 26 crossings in all coordinates changed their barriers by about 20% of their mean, and lowered 5 by over 0.1 eV. In a small cell, VASP's HSE06 repeated 172 sums of the two relaxation energies to 0.3% of their mean in the wider gaps, and to 0.5% in the narrower. In one more it ended in another electronic state, and was 55% higher. A barrier that rests on an extended curve is rough. Searching 61 defects again, with three times the random moves, found a lower state at 7 of their 183 stable charges (4%).", "definitions": "Q is the mass-weighted distance along the straight line from the higher charge's minimum (x = 0) to the lower's (x = 1). A charge's relaxation energy is its energy at the other's structure above its own minimum. Its phonon energy is from the cell's curvature along Q about that minimum, and its Huang–Rhys factor counts the phonons in its relaxation. A barrier on the curves is the least classical energy at which the two states meet, with the carrier at its band's edge. Tunnelling or a crossing off the line can make a real activation energy far lower, and a repulsive centre's field adds to it. Marcus's is (released − λ)²/4λ, for the mean relaxation energy λ, where the two are within twofold. A capture is inverted if it releases more than the final charge's relaxation energy. Light's energies are vertical ones, between the level and that band's edge. They're given where they lie in the gap and both charges keep the carrier on the defect, and don't show that it glows. A width is at half height, for a Gaussian. It takes one vibration along the line for all those in the cell, and so is narrower than they would give wherever soft and stiff ones both take part. A cross-section is for direct capture by many phonons alone, into one final structure, and is the coefficient over √(3kT/m), with the density-of-states mass. It leaves out capture through excited or hydrogen-like states, other vibrations, Auger capture and light, so a real one can be far larger. The carrier is taken to be in its band, though many oxides trap holes by themselves. A host's atom between the sites, with an empty site beside it, has sometimes just swung aside by about 1 Å, with its bonds whole. A small v is a vacancy.", "notes_with_values_in_HSE06_unless_they_name_another_method": ["Some of these results are doubtful; see the notes after them."], "band_gap_eV": {"HSE06": 3.21, "DD-r²SCAN": 3.69, "HISS": 4.06, "r²SCAN": 2.36}, "level_above_valence_band_eV": {"HSE06": 1.54, "DD-r²SCAN": 1.86, "HISS": 1.64, "r²SCAN": 1.18}, "distance_between_the_minima_u½Å": {"HSE06": 1.61, "DD-r²SCAN": 1.74, "HISS": 1.53, "r²SCAN": 2.2}, "longest_move_of_an_atom_Å": {"HSE06": 0.13, "DD-r²SCAN": 0.15, "HISS": 0.1, "r²SCAN": 0.21}, "part_of_each_relaxation_energy_from_ions_beyond_the_cell_eV": 0.14, "states": [{"charge": 1, "net_spin_μB": 5, "structure_in_HSE06": "One Fe lies on a 4-fold site of Ga, with 3 N at 1.93 to 1.94 Å. A 4-fold site of N is empty, 1.96 Å from the Fe.", "relaxation_energy_eV": {"HSE06": 0.53, "DD-r²SCAN": 0.55, "HISS": 0.56, "r²SCAN": 0.55}, "phonon_energy_meV": {"HSE06": 36, "DD-r²SCAN": 35, "HISS": 40, "r²SCAN": 27}, "Huang_Rhys_factor": {"HSE06": 12.0, "DD-r²SCAN": 13.0, "HISS": 12.0, "r²SCAN": 17.0}}, {"charge": 0, "net_spin_μB": 4, "structure_in_HSE06": "One Fe lies on a 4-fold site of Ga, with 3 N at 1.99 to 2.09 Å. A 4-fold site of N is empty, 1.86 Å from the Fe.", "relaxation_energy_eV": {"HSE06": 0.52, "DD-r²SCAN": 0.54, "HISS": 0.56, "r²SCAN": 0.51}, "phonon_energy_meV": {"HSE06": 34, "DD-r²SCAN": 33, "HISS": 38, "r²SCAN": 26}, "Huang_Rhys_factor": {"HSE06": 12.0, "DD-r²SCAN": 14.0, "HISS": 13.0, "r²SCAN": 15.0}}], "electron_capture": {"reaction": "Fe_Ga–v_N(+1) + e⁻ → Fe_Ga–v_N(0)", "centre": "attractive", "energy_released_eV": {"HSE06": 1.67, "DD-r²SCAN": 1.83, "HISS": 2.42, "r²SCAN": 1.19}, "barrier_rests_on_an_extended_curve_in": "HSE06, DD-r²SCAN, HISS and r²SCAN", "Marcus's_barrier_eV": {"HSE06": 0.64, "DD-r²SCAN": 0.76, "HISS": 1.54, "r²SCAN": 0.21}, "emitted_light_eV": {"HSE06": 1.16, "DD-r²SCAN": 1.3, "HISS": 1.86, "r²SCAN": 0.68}, "its_width_at_0_K_eV": {"HSE06": 0.37, "DD-r²SCAN": 0.37, "HISS": 0.4}, "absorbed_light_that_frees_the_carrier_eV": {"HSE06": 2.2, "DD-r²SCAN": 2.39, "HISS": 2.98, "r²SCAN": 1.73}, "doubts_on_the_cross_section": "In HSE06 the capture releases over three times its relaxation energy, where one vibration gives far too little, and other routes usually take over. An attractive centre often captures much faster through its hydrogen-like states.", "direct_multiphonon_cross_section_at_300_K_cm²": {"HSE06": 2e-20, "DD-r²SCAN": 1.5e-21, "HISS": "under 1e-24", "r²SCAN": 1e-16}, "in_HSE06": {"coupling_eV_per_u½Å": 0.015, "coupling_taken_at": "Fe_Ga–v_N(0)", "Sommerfeld_factor_at_300_K": 7.4, "coefficient_at_300_K_cm³_per_s": 5.1e-13, "cross_section_cm²": {"150 K": 8.7e-21, "450 K": 7.1e-20}, "its_activation_energy_near_300_K_eV": 0.06}}, "hole_capture": {"reaction": "Fe_Ga–v_N(0) + h⁺ → Fe_Ga–v_N(+1)", "centre": "neutral", "energy_released_eV": {"HSE06": 1.54, "DD-r²SCAN": 1.86, "HISS": 1.64, "r²SCAN": 1.18}, "Marcus's_barrier_eV": {"HSE06": 0.5, "DD-r²SCAN": 0.79, "HISS": 0.52, "r²SCAN": 0.2}, "emitted_light_eV": {"HSE06": 1.01, "DD-r²SCAN": 1.3, "HISS": 1.08, "r²SCAN": 0.63}, "its_width_at_0_K_eV": {"HSE06": 0.38, "DD-r²SCAN": 0.38, "HISS": 0.4, "r²SCAN": 0.36}, "absorbed_light_that_frees_the_carrier_eV": {"HSE06": 2.06, "DD-r²SCAN": 2.39, "HISS": 2.2, "r²SCAN": 1.68}, "doubts_on_the_cross_section": "The coupling along the line is very weak, as it is where symmetry forbids it, so other vibrations, or a band just past the edge, may carry the capture.", "direct_multiphonon_cross_section_at_300_K_cm²": {"HSE06": 1.7e-21, "DD-r²SCAN": 1.4e-23, "HISS": 8.3e-22, "r²SCAN": 4e-19}, "its_range_among_the_hybrids_in_decades": 2.1, "in_HSE06": {"coupling_eV_per_u½Å": 0.004, "coupling_taken_at": "Fe_Ga–v_N(0)", "Sommerfeld_factor_at_300_K": 1.0, "coefficient_at_300_K_cm³_per_s": 1.7e-14, "cross_section_cm²": {"150 K": 4.2e-22, "450 K": 7.5e-21}, "its_activation_energy_near_300_K_eV": 0.08}}, "agreement_between_methods": {"the_level_lies": {"in the gap's lower half": "HSE06, HISS and r²SCAN", "in the gap's upper half": "DD-r²SCAN"}, "the_lower_barrier_on_the_curves_is": {"the hole's": "HSE06, DD-r²SCAN and HISS", "neither, within 0.05 eV or both too high": "r²SCAN"}, "the_electron's_capture_is": {"inverted": "HSE06, DD-r²SCAN, HISS and r²SCAN"}, "the_hole's_capture_is": {"inverted": "HSE06, DD-r²SCAN, HISS and r²SCAN"}, "range_of_λ_among_the_hybrids_as_percent_of_its_mean": 7}, "atoms_in_HSE06": {"orbital_that_takes_the_carrier": "By Löwdin's projections at x = 0.5 and one k-point, which can make like atoms differ, it has 82% on Fe1 (mostly d), and 1% on the half of the atoms that is furthest from the defect.", "bonds_and_near_distances_that_change_most_Å_from_+1_to_0": ["Ga3–Fe1 3.232 → 3.016", "Fe1–N3 1.939 → 2.091", "Ga1–Fe1 3.208 → 3.105", "Ga2–Fe1 3.210 → 3.107", "N1–Fe1 1.933 → 1.987", "N2–Fe1 1.933 → 1.986", "Ga6–N3 1.950 → 1.904", "Ga4–N3 1.962 → 1.923", "Ga5–N3 1.963 → 1.923"], "shortest_distances_between_a_vacancy's_neighbours_Å": ["Ga–Fe 3.23 → 3.02 (3.18 in the perfect crystal)", "Ga–Ga 3.20 → 3.10 (3.18 in the perfect crystal)", "Ga–Fe 3.21 → 3.10 (3.18 in the perfect crystal)", "Ga–Fe 3.21 → 3.11 (3.18 in the perfect crystal)", "Ga–Ga 3.23 → 3.13 (3.18 in the perfect crystal)", "Ga–Ga 3.23 → 3.13 (3.18 in the perfect crystal)"], "columns": "atom | place at x = 0, in Å from the defect's middle | move to x = 1, in Å | moments at x = 0 and 1, in μB | Bader charges likewise", "nearest_atoms": ["Fe1 | 0.00 -0.93 0.32 | 0.00 0.07 -0.12 | 4.00 3.58 | 1.34 1.10", "N1 | -1.59 -1.82 -0.32 | -0.05 -0.01 -0.02 | 0.17 0.08 | -1.66 -1.69", "N2 | 1.59 -1.82 -0.32 | 0.05 -0.02 -0.02 | 0.17 0.08 | -1.66 -1.69", "N3 | 0.00 -0.90 2.26 | 0.00 0.02 0.04 | 0.16 0.05 | -1.66 -1.68", "Ga1 | 1.60 1.85 0.32 | -0.05 -0.02 0.00 | 0.04 0.01 | 1.30 1.27", "Ga2 | -1.60 1.86 0.32 | 0.05 -0.02 -0.01 | 0.04 0.01 | 1.30 1.27", "Ga3 | 0.00 0.93 -2.33 | 0.00 -0.02 0.08 | 0.04 0.01 | 1.37 1.29", "Ga4 | -1.60 -1.83 2.91 | 0.03 0.02 -0.02 | 0.02 0.01 | 1.69 1.69", "Ga5 | 1.60 -1.83 2.91 | -0.03 0.02 -0.02 | 0.02 0.01 | 1.69 1.69", "Ga6 | 0.00 0.93 2.92 | 0.00 -0.02 0.00 | 0.02 0.01 | 1.69 1.68"]}, "curves_in_HSE06": {"columns": "x | Q in u½Å | the cell's energy in eV above its own minimum, of Fe_Ga–v_N(+1) | of Fe_Ga–v_N(0). Brackets mark a point that the curve leaves out, as one charge's electrons are changing their state there or before it, and a dash one that wasn't obtained.", "points": ["-2.30 | -3.70 | 2.629 | –", "-1.74 | -2.80 | 1.423 | –", "-1.18 | -1.90 | 0.619 | –", "-0.59 | -0.96 | 0.150 | (0.886)", "0.00 | 0.00 | 0.000 | 0.373", "0.25 | 0.40 | 0.025 | 0.210", "0.50 | 0.81 | 0.099 | 0.092", "0.75 | 1.21 | 0.219 | 0.023", "1.00 | 1.61 | 0.383 | 0.000", "1.62 | 2.60 | 0.971 | 0.137", "2.29 | 3.69 | 1.899 | 0.597", "2.98 | 4.80 | 3.140 | 1.402", "3.70 | 5.95 | (4.316) | 2.611"]}, "host_crystal": {"primitive_cell_Å": ["3.1839 0.0000 0.0000", "-1.5920 2.7574 0.0000", "0.0000 0.0000 5.1846"], "supercell_matrix": [[3, -1, 1], [-2, -3, 2], [1, -2, -2]], "nearest_image_Å": 12.6, "means_over_directions_in_r²SCAN": {"optical_permittivity": 5.43, "static_permittivity": 9.95, "mean_longitudinal_optical_phonon_meV": 91}, "masses_of_one_band_and_valley_in_HSE06": {"electron": {"density_of_states": 0.2, "harmonic_mean": 0.2}, "hole": {"density_of_states": 1.4, "harmonic_mean": 0.51}}}, "notes_on_the_results": {"notes_with_values_in_HSE06_unless_they_name_another_method": ["In r²SCAN the carrier changes its orbital on the defect between the minima. The curves keep to one orbital, so barriers beyond that change are less sure."]}, "run_times": ["HSE06 relaxation and search for lower electronic states in our DFT code, 3 runs (155 atoms): 27 to 56 s each on one H100.", "HSE06 in our DFT code: both charges' relaxations, the points of both curves, and the searches for lower electronic states (155 atoms): 304 s on one H100.", "HSE06 relaxation of the perfect supercell, and band edges in the primitive cell, in our DFT code (156 atoms): 19 s on one H200.", "HSE06 electron–phonon couplings with the band edges in our DFT code (155 atoms): 112 s on one H100.", "DD-r²SCAN in our DFT code: both charges' relaxations, the points of both curves, and the searches for lower electronic states (155 atoms): 405 s on one H100.", "DD-r²SCAN relaxation of the perfect supercell, and band edges in the primitive cell, in our DFT code (156 atoms): 17 s on one H200.", "HISS in our DFT code: both charges' relaxations, the points of both curves, and the searches for lower electronic states (155 atoms): 387 s on one H100.", "HISS relaxation of the perfect supercell, and band edges in the primitive cell, in our DFT code (156 atoms): 28 s on one H200.", "r²SCAN in our DFT code: both charges' relaxations, the points of both curves, and the searches for lower electronic states (155 atoms): 1,578 s on 32 vCPUs (AMD EPYC 9755).", "r²SCAN relaxation of the perfect supercell, and band edges in the primitive cell, in our DFT code (156 atoms): 12 s on one H200."]}